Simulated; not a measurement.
{"formula": "FeV2(PO4)3", "space_group": "P-1", "property": "magnetic ground state among collinear orders", "method": {"name": "r²SCAN+U (U = 2.5 eV on Fe and 1 eV on V)", "program": "dft", "known_error": "On oxides and halides with a U in our tests, it told rightly whether a magnet has a net moment or is an antiferromagnet in 158 of 184, missed measured ordered moments by 0.3 μB on average, and gave an order to 10 of 11 that really have none. Its competing phases and elements may have used any of our builds. Put on one zero, their energies agreed within 0.13 meV per atom in nine of ten, but about one magnetic run in fifty ended in another state."}, "notes": ["The moments are spins alone, and a site's is that within a sphere whose radius is about 0.4 of its atom's shortest bond.", "A label such as Fe1 counts that element's sites, in the structure's order.", "In our tests on oxides, the gap in r²SCAN with a U missed measured ones by 0.5 eV on average, and was about as often too wide as too narrow.", "With a U, an order of the d orbitals can distort a crystal far more than it really does."], "caution": "Some of these results are doubtful; see the notes after them.", "values": {"magnetic_order": "ferromagnetic", "kind_of_order_is_decided_in_this_method": true, "net_moment_μB_per_formula_unit": 7.0, "magnetisation_T": 0.38, "site_moments_μB": {"Fe1": 3.54, "Fe2": 3.56, "V1": 1.47, "V2": 0.88}, "list_of_orders": [{"order": "parallel spins", "energy_meV_per_magnetic_atom": 0}, {"order": "spins opposed in none of the Fe1–V1 pairs at 2.90 Å, none of the Fe2–V2 pairs at 2.96 Å, half of the Fe1–V2 pairs at 4.94 Å and none at 4.97 Å", "energy_meV_per_magnetic_atom": 1.1}, {"order": "spins opposed in all of the Fe1–V1 pairs at 2.90 Å, none of the Fe2–V2 pairs at 2.96 Å, all of the Fe1–V2 pairs at 4.94 Å and all at 4.97 Å", "energy_meV_per_magnetic_atom": 1.2}, {"order": "Fe opposed to V (spins opposed in all of the Fe1–V1 pairs at 2.90 Å, all of the Fe2–V2 pairs at 2.96 Å, all of the Fe1–V2 pairs at 4.94 Å and all at 4.97 Å)", "energy_meV_per_magnetic_atom": 4.4}]}, "structure": {"cell": {"a": 8.398, "b": 8.428, "c": 8.514, "alpha": 60.48, "beta": 60.77, "gamma": 60.94}, "sites": [["Fe", "1a", 0, 0, 0], ["Fe", "1h", 0.5, 0.5, 0.5], ["V", "2i", 0.1429, 0.14, 0.1394], ["V", "2i", 0.3549, 0.357, 0.3569], ["P", "2i", 0.0419, 0.7497, 0.4584], ["P", "2i", 0.2514, 0.5402, 0.9574], ["P", "2i", 0.4588, 0.042, 0.7478], ["O", "2i", 0.0038, 0.8061, 0.6179], ["O", "2i", 0.0506, 0.9128, 0.2639], ["O", "2i", 0.0915, 0.7367, 0.9448], ["O", "2i", 0.1185, 0.3201, 0.5008], ["O", "2i", 0.1913, 0.3827, 0.9871], ["O", "2i", 0.2404, 0.5882, 0.4337], ["O", "2i", 0.2613, 0.0512, 0.9057], ["O", "2i", 0.3176, 0.493, 0.1189], ["O", "2i", 0.3856, 0.9926, 0.1869], ["O", "2i", 0.4173, 0.5608, 0.7627], ["O", "2i", 0.4416, 0.2409, 0.5843], ["O", "2i", 0.4938, 0.1172, 0.3223]], "relaxed_in": "r²SCAN+U (U = 2.5 eV on Fe and 1 eV on V)", "starting_structure": "a calculated one from the Materials Project"}, "ground_state": {"method": "r²SCAN+U", "program": "dft", "energy_above_hull_meV_per_atom": 21}, "notes_on_the_results": {"notes": ["By their coarse meshes of k-points, the list's energies can be several meV off.", "The crystal's relaxation began in space group R-3c with 36 atoms in the primitive cell, and didn't keep that symmetry.", "This is the lowest state found from 39 collinear starts. The list's distances and energies, per Fe or V atom, are from rougher runs with fewer k-points, on the structure relaxed from parallel spins. An order that turns over less often, as with two layers up and two down, or unevenly, as with one spin in four, lies closer to parallel spins, at +1.1 meV per Fe or V atom in the rougher runs, but isn't counted as the best other state. The list leaves out further states, from +2.1 up.", "The electrons with a U may settle in several states, and this is the lowest that a search found in this cell. The orbitals with a U have less symmetry than the starting structure, and the atoms were free to follow. A run that starts from free atoms' orbitals, with high parallel spins, ends instead in a metal. That lies 11 meV per atom above the lowest state that a search of the orbitals finds, with both on a starting guess that a learned potential had relaxed and DFT hadn't."]}}